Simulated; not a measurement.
{"formula": "TiOBr", "space_group": "Pmmn", "property": "the gap and the moments in a hybrid functional", "method": {"name": "a hybrid functional, starting from the crystal as relaxed in r²SCAN+U+rVV10 (U = 1.4 eV on Ti)", "program": "dft", "settings": {"hybrid": "r2SCANh"}, "run_in": "r²SCANh", "as_run": ["The DFT code calculated the crystal as relaxed in r²SCAN+U+rVV10, with no atom moved and in its magnetic order, in r²SCANh, which has 10% exact exchange at every range, with the rest of exchange and correlation from r²SCAN."], "in_general": "Bands and any moments are made self-consistent in the hybrid from the ground state's magnetic order, with atoms held and without spin–orbit coupling. The less a crystal screens, the more exact exchange it needs. In our tests against 125 nonmagnetic solids' measured gaps, HSE06 was mostly nearer where PBE0 gave under 5 eV, which averaged 0.5 too wide. PBE0 was nearer above. Beyond 6.5 eV both fell short. The DFT code gives the levels and the moments, and our own scripts find the band edges among them.", "caveats": ["Those differ slightly, which adds to the error of any difference between the runs, and can by itself fail a check."]}, "values": {"band_gap_by_r²SCANh_in_eV": 1.54}, "structure": {"origin_choice": 2, "cell": {"a": 3.522, "b": 3.777, "c": 8.505}, "sites": [["Ti", "2a", 0.25, 0.25, 0.1106], ["O", "2b", 0.25, 0.75, 0.0495], ["Br", "2b", 0.25, 0.75, 0.6706]], "relaxed_in": "r²SCAN+U+rVV10 (U = 1.4 eV on Ti)", "starting_structure": "a measured one from the Crystallography Open Database"}, "notes_on_the_results": {"notes": ["The DFT code calculated the crystal as relaxed in r²SCAN+U+rVV10, with no atom moved and in its magnetic order, in r²SCANh, which has 10% exact exchange at every range, with the rest of exchange and correlation from r²SCAN.", "Band gap (r²SCANh): 1.54 eV, indirect. The least direct gap is 1.66 eV. That is in the zone of the magnetic cell, which is twice as large as the crystal's primitive cell and folds its bands. r²SCAN+U+rVV10's own gap is 1.30 eV, and its least direct gap is 1.41 eV.", "Moments in r²SCANh: Ti 0.68 (0.68 before) μB, with a net moment of 0.00 μB per formula unit."]}, "run_times": {"this_calculation": ["r²SCANh single point with band energies (12 atoms, 36 k-points, bands at 5 k-points, spin-polarised): 35 s on 16 vCPUs (Intel Xeon).", "PBEsol+U single point, 2 runs (12 atoms, 12 k-points, spin-polarised): 4 s each on 4 vCPUs (AMD EPYC).", "PBEsol+U search for the lowest filling of the orbitals (12 atoms, 12 k-points, spin-polarised, light settings): 21 s on 4 vCPUs (AMD EPYC).", "r²SCANh single point with band energies (12 atoms, 36 k-points, bands at 5 k-points, spin-polarised): 4.3 min on 16 vCPUs (Intel Xeon).", "Together these used 81 vCPU-minutes."]}}